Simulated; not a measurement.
{"formula": "Ca2Ni4ZnAs3", "space_group": "P-4m2", "property": "Bader charges", "method": {"name": "r²SCAN, with Bader's analysis of the density", "program": "our DFT code", "known_error": "In our tests on over 100 crystals, our DFT code's and VASP's mean charges of an element differed by 0.01 e in the median, and by about 0.3 e at most, in perchlorates, where our DFT code's match a calculation with all the electrons."}, "notes": ["Sites are numbered by element in the order of the structure's list, and are given only where an element's atoms differ by 0.05 e or more.", "A Bader charge is not an oxidation state: in a salt it's usually smaller, and in an alloy it also counts how the atoms share the space.", "Our own script averages the atoms' charges, and gives any maximum of the density on a bond between two like atoms of a non-metal or metalloid to those atoms.", "Electrons between the atoms, as in an electride, count as an atom's unless the density has a maximum there."], "values": {"mean_charges_e": {"Ca": 1.4, "Ni": -0.2, "Zn": 0.14, "As": -0.71}, "charges_of_unlike_sites_e": {"Ni1": -0.04, "Ni2": -0.04, "Ni3": -0.35, "As1": -0.65, "As2": -0.75}, "mean_basin_volumes_Å3": {"Ca": 12.8, "Ni": 14.2, "Zn": 14.4, "As": 20.6}}, "structure": {"cell": {"a": 4.056, "c": 9.653}, "sites": [["Ca", "2g", 0, 0.5, 0.2467], ["Ni", "1a", 0, 0, 0], ["Ni", "1b", 0.5, 0.5, 0], ["Ni", "2g", 0, 0.5, 0.628], ["Zn", "1c", 0.5, 0.5, 0.5], ["As", "1d", 0, 0, 0.5], ["As", "2g", 0, 0.5, 0.8682]], "relaxed_in": "r²SCAN", "starting_structure": "a calculated one from the Alexandria database"}, "ground_state": {"method": "r²SCAN", "program": "our DFT code", "energy_above_hull_meV_per_atom": 30, "magnetic_order": "none"}, "run_times": {"this_property": ["Our DFT code, r²SCAN single point with Bader charges (10 atoms, 576 k-points): 75 s on 4 vCPUs (AMD EPYC)."]}}